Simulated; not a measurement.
{"formula": "K3Na2TlCl6", "space_group": "C2/m", "property": "effective masses", "method": {"name": "r²SCAN+rVV10 without spin–orbit coupling or phonons, as the bare bands' conductivity masses, averaged over each edge's carriers at 300 K", "program": "The DFT code and BoltzTraP2 26.3.1"}, "notes": ["A carrier's mass is the harmonic mean over directions.", "The distance to the next band is the least at one k-point, among the states within 0.1 eV of the edge.", "Spin–orbit coupling on its heavy atoms can change the masses markedly.", "Coordinates of k are in the reciprocal axes of the conventional cell.", "The remaining notes are on the crystal's structure and ground state.", "Without spin–orbit coupling, the gap in r²SCAN+rVV10 of a halide of Tl or Pb is typically about 10% too narrow.", "With spin–orbit coupling a gap in r²SCAN+rVV10 is usually too narrow, so it needn't be nearer the real one than the gap without."], "caution": "Some of these results are doubtful; see the notes after them.", "structure": {"cell": {"a": 18.53, "b": 4.27, "c": 8.62, "beta": 102.38}, "sites": [["K", "2a", 0, 0, 0], ["K", "4i", 0.3384, 0, 0.6649], ["Na", "4i", 0.328, 0, 0.1565], ["Tl", "2c", 0, 0, 0.5], ["Cl", "4i", 0.1716, 0, 0.6098], ["Cl", "4i", 0.1721, 0, 0.0729], ["Cl", "4i", 0.4873, 0, 0.2352]], "relaxed_in": "r²SCAN+rVV10", "starting_structure": "a calculated one from the Alexandria database"}, "values": {"electron_mass_mₑ": 1.1, "electron_masses_by_direction_mₑ": {"along b": 0.69, "at 18° from [101]": 1.2, "at 23° from [10−1]": 2.4}, "electron_density_of_states_mass_mₑ": 1.2, "effective_density_of_conduction_states_at_300_K_per_cm3": 3.2e+19, "conduction_bottom_at": "zone-boundary point k = (1, 0, −0.5)", "distance_to_the_next_conduction_band_eV": 0.65, "hole_mass_mₑ": 3.7, "hole_masses_by_direction_mₑ": {"at 2° from c": 1.7, "along b": 5.2, "at 2° from the normal to the bc plane": 46}, "hole_density_of_states_mass_mₑ": 4.6, "effective_density_of_valence_states_at_300_K_per_cm3": 2.5e+20, "valence_top_at": "zone-boundary point k = (0, 0, 0.5)", "distance_to_the_next_valence_band_eV": 1.06}, "ground_state": {"method": "r²SCAN+rVV10", "program": "dft", "energy_above_hull_meV_per_atom": 34, "magnetic_order": "none"}, "notes_on_the_results": {"on_the_method": {"known_error": "We have no test on bands as narrow as its holes', whose masses depend strongly on the functional, and whose real carriers often hop as small polarons."}}, "run_times": {"this_property": ["r²SCAN+rVV10 single point with band energies, 5 runs (12 atoms, 36 k-points): from 9 s (bands at 50 k-points) to 23 s (bands at 320 k-points) on 16 vCPUs (Intel Xeon), summing to 81 s.", "BoltzTraP2, band interpolation and Boltzmann transport (12 atoms, 2 bands, 525 irreducible k-points): 6 s on 4 vCPUs (AMD EPYC).", "Together these used 22 vCPU-minutes."]}}